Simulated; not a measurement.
{"property": "migration barrier, by several methods", "host": "Al2O3", "host_structure": "θ-phase", "defect": "interstitial N", "charge": -3, "unpaired_electrons": 0, "definition": "The highest point of the lowest path that was found on which the guest can travel without end in at least one direction, counted from the defect's lowest form (a form is a relaxed local minimum), at a fixed charge and spin. As for diffusion in equilibrium, the path needn't pass through that form, though a guest that starts there has to get out of it first. The guest may take a host atom's site while that atom stays beside it (within 3.3 Å for the lowest form, unless the path has a lower one, and about 4.7 Å on the way, or 0.3 Å more in the larger cell). It leaves out the energy to form the defect, and any trapping at others. That path is r²SCAN's, for travel along [0 1 0]. A rough first look in r²SCAN tried the charges +3, +1, −1 and −3. This one was taken as the lowest of those over part of the gap. It needn't be the stable one at a given Fermi level.", "in_every_method": "The structures are r²SCAN's, in fixed supercells on the host's r²SCAN lattice, and the other methods' values are at those. A method shares the doubts of those that it builds on. There is no zero-point, thermal or spin–orbit term, and the two functionals have no added dispersion term. The values are for supercells with no spin polarisation, and a state with opposite moments on two parts of the defect can be lower. A charged cell has a uniform background, and no correction, which would nearly cancel in a barrier.", "check_against_measurements": "The only measured barriers of interstitials in oxides were of H, Li and He in TiO₂, SnO₂ and In₂O₃. The methods agreed far better with each other than with those. The search can miss a lower form or path, which no later method would mend, and a measured barrier can include trapping or be along a harder direction.", "methods": [{"method": "r²SCAN", "program": "dft", "how": "Plane-wave PAW DFT, on the host's r²SCAN lattice, with the supercell fixed and all atoms free. Forms were relaxed from many starts and joined by climbing-image elastic bands, in r²SCAN at 420 eV, in 100 sites with one mean-value k-point. The search then went on from its low forms and hops in 240 sites with the Γ point. In all it took 212 relaxations and 194 bands in r²SCAN. r²SCAN's barrier is from single points on the deciding structures, at 520 eV with one mean-value k-point. Those runs were made earlier, and aren't among the times below.", "known_error": "It missed 5 measured barriers in oxides by 0.42 eV on average (at worst 1.16 too low).", "barrier_eV": 1.54}, {"method": "HSE06", "program": "dft", "how": "r²SCAN's value, plus the change from r²SCAN to HSE06 in self-consistent single points, in 100 sites at 520 eV with one mean-value k-point.", "known_error": "It missed 5 measured barriers in oxides by 0.44 eV on average (at worst 1.17 too low).", "barrier_eV": 1.53}, {"method": "RPA+ on r²SCAN's orbitals", "program": "dft", "how": "r²SCAN's value, plus the change from r²SCAN to exact exchange with random-phase correlation and a local short-range correction, evaluated once on r²SCAN's orbitals. That is for the whole cell of 100 sites at 500 eV, without the cores' correlation, at the one k-point (½, ½, 0).", "known_error": "It missed 5 measured barriers in oxides by 0.47 eV on average (at worst 1.16 too low). Another k-point moved its change by up to 0.24 eV in a test with a small gap, and by 0.03 or less in four others.", "barrier_eV": 1.47, "each_run_with_its_scf": ["10.4 minutes on 32 vCPUs, with 18 GiB", "9.7 minutes on 32 vCPUs, with 18 GiB"]}, {"method": "RPA+ on HSE06's orbitals", "program": "dft", "how": "HSE06's value, plus the change from HSE06 to exact exchange with random-phase correlation and a local short-range correction, evaluated once on HSE06's orbitals. That is for the whole cell of 100 sites at 500 eV, without the cores' correlation, at the one k-point (½, ½, 0).", "known_error": "It missed 5 measured barriers in oxides by 0.47 eV on average (at worst 1.16 too low). Other k-points moved its change by up to 0.05 eV in five hops in Si and Ge.", "barrier_eV": 1.49, "each_run_with_its_scf": ["12.1 minutes on 32 vCPUs, with 28 GiB", "12.3 minutes on 32 vCPUs, with 28 GiB"]}, {"method": "CCSD(T) embedded in RPA+", "program": "dft", "how": "The value in RPA+ on HSE06's orbitals, plus the change when coupled cluster with singles, doubles and perturbative triples replaces it for 48 electrons on and around 1 N, 5 O and 7 Al, in the same cell and at the same k-point. It keeps about 8 to 11 virtual natural orbitals for each occupied one, with an MP2 correction for more. The rest of the crystal stays in RPA+.", "known_error": "It missed 5 measured barriers in oxides by 0.46 eV on average (at worst 1.13 too low). A larger region or more virtual orbitals moved it by up to 0.03 eV in five simple closed-shell hops.", "barrier_eV": 1.5, "each_run_with_its_scf_and_rpa": ["26.4 minutes on 32 vCPUs, with 32 GiB", "29.0 minutes on 32 vCPUs, with 32 GiB"]}], "warnings_in_those_runs": {"correlation_precision": "With these settings, the correlated method runs partly below double precision."}, "structures": {"about": "r²SCAN's places in the smaller cell, in Å, of the atoms near the change, at the minimum and then at the saddle, where like atoms are paired by nearness. The saddle needn't lie beside the minimum, so the arrows needn't show a single hop, and an atom's periodic image may be nearer to the guest than the place that is shown. A star marks CCSD(T)'s region.", "unit_cell_ang": [[11.807, 0.0, 0.0], [0.0, 2.909, 0.0], [-1.365, 0.0, 5.451]], "supercell_ang": [[4.539, -7.273, 5.451], [-4.539, -7.273, -5.451], [2.729, 0.0, -10.903]], "atoms": ["N* 0.00 0.00 0.00 → -0.30 -0.60 -2.36", "O* -0.78 0.00 -2.75 → 0.00 0.03 0.15", "Al* -1.79 1.34 -3.37 → -1.79 1.40 -3.37", "Al* -1.79 -1.34 -3.37 → -1.73 -1.40 -3.28", "Al* 1.37 0.00 -1.19 → 1.17 -0.03 -1.33", "Al* -1.53 0.00 -1.07 → -1.58 -0.08 -0.93", "Al* -0.16 1.41 1.33 → -0.14 1.45 1.43", "Al* -0.16 -1.42 1.33 → -0.15 -1.45 1.43", "Al* 1.29 -1.47 -4.05 → 1.03 -1.33 -3.71", "O* -1.73 1.74 -1.64 → -1.50 1.61 -1.66", "O* -1.73 -1.74 -1.64 → -2.29 -1.66 -1.58", "O* 1.54 0.00 -2.95 → 1.82 0.20 -3.00", "O* -2.93 0.00 -3.80 → -2.81 0.00 -3.68", "O -0.48 0.00 2.55 → -0.48 -0.01 2.58", "O -0.56 1.49 -4.74 → -0.55 1.46 -4.65", "O -0.56 -1.49 -4.74 → -0.58 -1.49 -4.76", "O -1.96 1.69 0.92 → -1.92 1.62 0.90", "O -1.96 -1.69 0.93 → -1.94 -1.58 0.89", "O 0.91 -2.88 -2.89 → 0.90 -3.00 -2.90", "O 1.73 1.47 1.75 → 1.71 1.44 1.78", "O 2.31 1.49 -0.89 → 2.18 1.44 -0.84", "O 1.73 -1.47 1.75 → 1.71 -1.47 1.76", "Al 1.29 1.46 -4.05 → 1.36 1.55 -4.12", "O 2.31 -1.49 -0.89 → 2.24 -1.44 -0.91", "O 0.06 -2.98 0.06 → 0.01 -2.90 0.04", "O 0.06 2.98 0.06 → 0.06 2.96 0.08", "Al 1.32 -2.90 -1.18 → 1.29 -2.88 -1.20", "Al 2.63 0.00 2.03 → 2.65 -0.01 2.04", "Al -0.42 0.00 -6.02 → -0.41 0.00 -6.02"]}, "run_times": ["r²SCAN single point, in the DFT code, 2 runs (101 atoms): 9 s each on 16 vCPUs (AMD EPYC).", "HSE06 single point, in the DFT code, 2 runs (101 atoms): 32 to 37 s each on 16 vCPUs (AMD EPYC).", "RPA+ single point on r²SCAN's orbitals, in the DFT code, 2 runs (101 atoms): 582 to 625 s each on 32 vCPUs (AMD EPYC).", "RPA+ single point on HSE06's orbitals, in the DFT code, 2 runs (101 atoms): 724 to 738 s each on 32 vCPUs (AMD EPYC).", "CCSD(T) within RPA+ single point on HSE06's orbitals, in the DFT code, 2 runs (101 atoms): 1,584 to 1,741 s each on 32 vCPUs (AMD EPYC)."]}